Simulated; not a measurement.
{"defect": "a vacancy of O", "passivant": "NH", "place": "1.6 Å into the amorphous SiO₂ from interface 1, amorphous InGaZnO₄ under amorphous SiO₂", "stack": "amorphous SiO₂ on amorphous InGaZnO₄", "series": ["the passivants of one O vacancy (at O105, a vacancy of O) in a stack of amorphous SiO₂ on amorphous InGaZnO₄, by the passivant", "NH at the O vacancy of amorphous SiO₂ in a stack of amorphous SiO₂ on amorphous InGaZnO₄, by its depth at interface 1, amorphous InGaZnO₄ under amorphous SiO₂"], "model": "The clean cell has 245 atoms and is 11.0 × 11.0 Å in the plane. It repeats 14 Å of amorphous InGaZnO₄ and 12 Å of amorphous SiO₂, with no vacuum. The periodic stack has 14 Å of amorphous InGaZnO₄ and 12 Å of amorphous SiO₂, with two abrupt interfaces and no hydrogen. Both glasses were melted and quenched together, with walls to keep their cations from mixing, on the learned potential NEP89, and then annealed on the learned potential PET-MAD, while a restraint kept the layers from polarising along the normal. This one was chosen from 8 that r²SCAN relaxed, by their energies, gaps, built-in fields and odd coordinations. r²SCAN aged it by keeping whichever of 644 local disturbances lowered it, and relaxed its atoms and its period at a fixed area. The disorder of so small a cell leaves a built-in field of about 0.6 V/nm in the amorphous SiO₂, in r²SCAN. It is one model of many possible local structures.", "method": "Plane-wave PAW DFT in our DFT code, with waves that fade out about a cutoff of 510 eV and end at 561, the one k-point (¼, ¼, ¼) and 0.01 eV of Gaussian smearing. The meta-GGA r²SCAN and the screened hybrid HSE06 each relaxed all the atoms, at a fixed lattice. The learned potential PET-MAD, which knows no charge, relaxed 56 starts of the bare defect and 84 with the passivant, and proposed their forms. Rough neutral single points, and then the relaxed states' orbitals, suggested which charges could be stable with the Fermi level between about -0.5 and 4.2 eV on HSE06's scale below. No charge past ±4 was tried, nor past ±2 in a cell that differs from the clean one only by an O atom or an added H. This case is an exception, as its search went on to +6. r²SCAN relaxed the likeliest forms, and any that were built by rule, with the charge +2, +1 or 0 when bare and +6, +4, +3, +2, +1 or 0 with the passivant. In each charge that the bare defect or the passivated one held, it also relaxed any new form among the lowest two that another learned potential found from those forms and 32 or more distortions. For the bare and the passivated defect that search had two rounds, whose starts and forms are counted together, repeats included. The second had more and other distortions, and handed up to twice as many forms to r²SCAN. There were also starts with the guest bonded to nearby O atoms, as nitrite, sulfite or selenite, and with any H of its own as a proton beside it. At the last, the search also started from lower forms that another search, or a reaction's path, had reached with the same atoms. At the last, one or more charges were also relaxed from the next charge's atoms. HSE06 relaxed the lowest of them, and further starts. Each charge's lowest state was then solved again with a free spin and a search for lower electronic states. A charge counts only if it stays at the defect, and its periodic images are removed by this study's own solution of Komsa and Pasquarello's model for layered dielectrics. The single points are only of the charges that HSE06 holds. So small a cell can't show a shallow level. A layer's band edges are calculated apart, in the same functional on a k-mesh, and lined up by the potential at its inner atoms. They are the bulk material's, and lack a thin layer's confinement, though a monolayer's are those of the lone sheet. A crystal's have r²SCAN's shift from spin–orbit coupling, which nothing else has, and a glass's lie in the tails of its bands. No energy has vibrations or temperature.", "known_errors": "Against 10 measured activation energies of H₂'s reaction with dangling bonds and of the H's loss, with zero-point terms, HSE06 was 0.35 eV off on average (16% of their size). That missed our marks, but beat predicting no change between like cases. The others' mean misses were: HISS 0.36 eV (17%), r²SCAN 0.39 eV (18%). At the Si and Ge of a channel, its barriers counted from H₂ in the gas were on average 0.33 eV too low (21%), and its energies to free an H atom 0.48 eV too high (18%). Some of the measured barriers count from H₂ dissolved in the oxide, which could move that first error by 0.1 eV (6%) either way. Those are all in Si, SiGe, SiC or SiO₂, and no other material's, passivant's or step's energy was checked. r²SCAN's anharmonic X–H stretches were on average 2.6% from 12 measured ones, some of them on free surfaces. That failed our check, as it did no better between like cases than predicting no change. Against 10 measured levels of dangling bonds at Si and SiC under SiO₂, HSE06 was 0.58 eV off on average (28% of the gap). That failed our check, as it did no better between like cases than predicting no change. On Si its +1/0 levels were on average 0.31 eV too low (28%), and its 0/−1 levels 0.13 eV too high (12%). On SiC those of a C adatom over a second-layer C, which may not be the measured centre, were 2.01 eV too high (62%). Against 46 measured levels of main-group defects in bulk crystals, placed in the middle of such stacks' channels, HSE06 gave a value for 43, and was 0.13 eV off on average (7% of the gap). That missed our marks, but beat predicting no change between like cases. Against 24 measured levels of transition metals placed likewise, HSE06 was 0.18 eV off on average (13% of the gap). That passed our check. Against 9 measured levels in insulators, which are less surely assigned, HSE06 gave a value for 7, and was 0.54 eV off on average (8% of the insulator's calculated gap), mostly too low. That missed our marks, but beat predicting no change between like cases. Against 36 measured valence offsets at insulators, HSE06 was 0.73 eV off on average (36% of their size), mostly too low. That missed our marks, but beat predicting no change between like cases. HSE06's isotropic hyperfine couplings were a median of 22% from 9 measured ones. That missed our marks, but beat predicting no change between like cases. This stack's HSE06 barrier for holes from amorphous InGaZnO₄ into amorphous SiO₂, as a mean over its interfaces, is 0.81 eV (51%) under one laboratory's measurement. A 4×4 k-mesh moved r²SCAN's formation energies of seven defects by up to 0.03 eV (about 1%) in a stack on Si that is 12 Å wide, and a Si vacancy's by 0.18 eV (about 5%) in one of 11 Å. The search for forms had one round unless the method says two, and it can miss a lower one, above all in a glass. After one round, a harder search put some charge over 0.1 eV lower in r²SCAN in 18 of 70 random defects, by 0.55 eV on average (19% of those formation energies) and up to 1.3. After two, a third round did so in 8 of 50 others, by 0.47 eV on average (23% of those formation energies) and up to 1.0. A state with fewer than two unpaired electrons had our DFT code's light search for lower electronic states, and its standard one lowered none of 180 such states. In 139 defects, VASP's r²SCAN levels on the same structures differed by 0.02 eV on average (0.8% of the first layer's HSE06 gap). In 73 cases drawn at random, a wider search from another seed found a passivated form over 0.1 eV lower in r²SCAN for 21, by up to 3.44 eV (74% of its binding energy). In 69 cases, VASP's r²SCAN binding energy on the same structures differed by 0.03 eV on average (0.5%).", "notes": ["In HSE06's charge +2 the group has come apart, as H247 has left it.", "In HSE06's charge +1 the group has come apart, as H247 has left it.", "At a level outside the gap of amorphous InGaZnO₄, one of the two charges would in time give its carrier to those bands. It stays at the defect here, since this thin cell's gap is wider or its own atoms hold it.", "Bare: In r²SCAN charge +1 lies 1.33 eV lower, by its relaxation alone, once the defect has moved to a site nearby, which isn't counted here.", "Bare: The defect may have further levels in its own layer's wider gap, since a charge whose orbital lies in the bands of amorphous InGaZnO₄ can't be kept on it here.", "With the passivant: The defect may have further levels in its own layer's wider gap, since a charge whose orbital lies in the bands of amorphous InGaZnO₄ can't be kept on it here."], "conventions": "Edges, levels and orbitals count from each functional's own valence edge of amorphous InGaZnO₄, where that layer comes nearest to the bare defect. A built-in field makes that edge vary with depth, which moves any energy that changes the charge. A binding energy is what it takes to remove the passivant, and a reaction energy is negative where passivation gives energy off. An energy at an edge or at mid-gap has the Fermi level there in amorphous InGaZnO₄, and each defect in its lowest held charge. Atoms keep their numbers in the clean stack, added ones follow those, and z runs across the layers. Each near atom is at its periodic image nearest the defect, so a bond may cross the cell's edge. An IAO charge is an atom's charge in our DFT code's intrinsic atomic orbitals.", "band_edges_eV": {"HSE06": {"amorphous InGaZnO₄": {"valence": 0.0, "conduction": 2.62}, "amorphous SiO₂": {"valence": -0.48, "conduction": 6.99}}, "HISS": {"amorphous InGaZnO₄": {"valence": 0.0, "conduction": 3.55}, "amorphous SiO₂": {"valence": -0.62, "conduction": 7.92}}, "TASK": {"amorphous InGaZnO₄": {"valence": 0.0, "conduction": 2.47}, "amorphous SiO₂": {"valence": -0.69, "conduction": 7.81}}, "r²SCAN": {"amorphous InGaZnO₄": {"valence": 0.0, "conduction": 1.51}, "amorphous SiO₂": {"valence": -0.5, "conduction": 5.86}}}, "binding_energy_eV": {"against a free NH radical": {"with both in charge +2": {"HSE06": 0.73}, "with both in charge +1": {"HSE06": 5.98, "HISS": 6.23, "r²SCAN": 6.18}, "with both in charge 0": {"HSE06": 6.84, "HISS": 7.06, "r²SCAN": 7.01}, "at mid-gap": {"HSE06": 3.13, "HISS": 3.04, "r²SCAN": 4.09}, "at the conduction edge": {"HSE06": 5.75, "HISS": 6.59, "r²SCAN": 5.6}}}, "reaction_energy_at_mid-gap_eV": {"exchanging atoms with N₂ molecules and H₂ molecules": {"HSE06": 0.34, "HISS": 0.27, "r²SCAN": -0.63}, "from NH₃, giving off H₂": {"HSE06": 1.45, "HISS": 1.49, "r²SCAN": 0.36}}, "effect on the gap of amorphous InGaZnO₄": {"bare, it has the charge +2 across the gap, as a fixed charge or an ionised donor; with the passivant, it has a deep level in the gap": ["HSE06", "HISS"], "bare, it has a deep level in the gap; with the passivant, it is neutral across the gap": ["TASK"], "bare, it has the charge +2 across the gap, as a fixed charge or an ionised donor; with the passivant, it is neutral across the gap": ["r²SCAN"]}, "lowest_held_charges_as_the_Fermi_level_rises_through_that_gap": {"bare": {"HSE06": ["+2"], "HISS": ["+2"], "TASK": ["+2", "0"], "r²SCAN": ["+2"]}}, "charge_transition_levels_eV": {"bare": {"+2/+1, which are never the lowest together in HSE06": {"HSE06": 5.02, "HISS": 5.76, "TASK": 3.67, "r²SCAN": 3.9}, "+2/0": {"HSE06": 3.17, "HISS": 3.79, "TASK": 2.11, "r²SCAN": 2.22}, "+1/0, which are never the lowest together in HSE06": {"HSE06": 1.32, "HISS": 1.82, "TASK": 0.55, "r²SCAN": 0.54}}, "passivated": {"+2/+1": {"HSE06": -0.23, "HISS": 0.08, "TASK": -1.36}, "+1/0": {"HSE06": 0.46, "HISS": 0.99, "TASK": -0.64, "r²SCAN": -0.3}}}, "agreement_of_the_functionals": {"spread_of_the_binding_energy_at_mid-gap": "1.05 eV, or 34% of HSE06's binding energy", "all_give_the_reaction_with_the_elements_one_sign": false}, "bare_at_mid-gap_in_HSE06": [{"charge": "+2", "net_spin_moment_mu_B": 0, "atoms": [{"atom": "Si174", "bonds_angstrom": {"O116": 1.56, "O243": 1.568, "O244": 1.67, "O207": 1.736}, "bond_angles_degrees": [87.2, 101.4, 111.1, 115.1, 118.9, 120.4], "iao_charge": 1.78, "iao_charge_in_the_clean_stack": 1.8}, {"atom": "Si149", "bonds_angstrom": {"O194": 1.606, "O200": 1.613, "O107": 1.628, "O176": 1.65}, "bond_angles_degrees": [99.2, 105.1, 109.3, 110.6, 115.1, 116.1], "iao_charge": 1.75, "iao_charge_in_the_clean_stack": 1.76}, {"atom": "Zn56", "bonds_angstrom": {"O63": 1.975, "O67": 2.017, "O130": 2.095, "O107": 2.168, "O194": 2.193}, "iao_charge": 1.55, "iao_charge_in_the_clean_stack": 1.55}, {"atom": "Ga11", "bonds_angstrom": {"O61": 1.808, "O178": 1.845, "O65": 1.864, "O205": 1.873}, "bond_angles_degrees": [86.4, 97.6, 101.2, 116.2, 117.9, 129.6], "iao_charge": 1.08, "iao_charge_in_the_clean_stack": 1.05}, {"atom": "O176", "bonds_angstrom": {"Si149": 1.65, "Si147": 1.657}, "bond_angles_degrees": [144.0], "iao_charge": -0.91, "iao_charge_in_the_clean_stack": -0.86}, {"atom": "In25", "bonds_angstrom": {"O83": 2.045, "O188": 2.059, "O203": 2.108, "O202": 2.122, "O123": 2.148}, "iao_charge": 1.19, "iao_charge_in_the_clean_stack": 1.19}, {"atom": "O184", "bonds_angstrom": {"Si151": 1.6, "Zn52": 1.988, "In30": 2.306}, "bond_angles_degrees": [99.2, 117.4, 137.6], "iao_charge": -0.98, "iao_charge_in_the_clean_stack": -1.01}, {"atom": "In30", "bonds_angstrom": {"O127": 2.028, "O107": 2.04, "O123": 2.129, "O184": 2.306, "O244": 2.332}, "iao_charge": 1.33, "iao_charge_in_the_clean_stack": 1.3}], "distances_across_the_defect_angstrom": {"Si149–Zn56": 2.85, "Si174–Zn56": 3.97, "Si174–Si149": 4.84}, "new_bonds_angstrom": {"Ga9–O231": 2.12, "In30–O184": 2.31, "In30–O244": 2.33, "Zn49–O61": 2.09, "Zn49–O202": 2.13, "Zn53–O123": 2.06, "Zn54–O108": 2.17, "Zn56–O107": 2.17, "Si149–O176": 1.65, "Si174–O207": 1.74}, "broken_bonds_angstrom": {"Ga11–O176": 3.26, "In25–O184": 2.7, "In30–O176": 3.27, "Zn49–O100": 3.2, "Zn49–O178": 2.78, "Zn53–O207": 2.33, "Zn54–O61": 3.5}, "largest_move_of_a_host_atom_angstrom": {"within 5 Å": 1.6, "beyond": 0.99}, "included_correction_for_periodic_images_eV": 0.31}], "passivated_in_HSE06": [{"charge": "+2", "net_spin_moment_mu_B": 0, "atoms": [{"atom": "N246", "bonds_angstrom": {"O107": 1.541, "Si149": 1.746, "Si174": 1.786, "Zn56": 2.055}, "bond_angles_degrees": [59.9, 98.7, 111.6, 111.6, 112.8, 148.8], "iao_charge": -0.76}, {"atom": "H247", "bonds_angstrom": {"O63": 0.974}, "iao_charge": 0.42}, {"atom": "Zn56", "bonds_angstrom": {"O67": 1.92, "O130": 1.947, "N246": 2.055, "O63": 2.16}, "bond_angles_degrees": [88.7, 89.9, 96.7, 110.1, 121.7, 137.5], "iao_charge": 1.51, "iao_charge_in_the_clean_stack": 1.55}, {"atom": "O194", "bonds_angstrom": {"Si149": 1.55, "Ga1": 1.868}, "bond_angles_degrees": [158.6], "iao_charge": -0.9}], "new_bonds_angstrom": {"Zn56–N246": 2.05, "O63–H247": 0.97, "O107–N246": 1.54, "Si149–N246": 1.75, "Si174–N246": 1.79}, "broken_bonds_angstrom": {"Zn56–O194": 2.57}, "largest_move_of_a_host_atom_angstrom": {"within 5 Å": 0.84, "beyond": 0.36}, "included_correction_for_periodic_images_eV": 0.43}, {"charge": "+1", "net_spin_moment_mu_B": 1, "atoms": [{"atom": "N246", "bonds_angstrom": {"Si149": 1.754, "Si174": 1.761, "Zn56": 2.005}, "bond_angles_degrees": [102.0, 112.7, 136.7], "iao_charge": -0.85}, {"atom": "H247", "bonds_angstrom": {"O107": 0.979}, "iao_charge": 0.42}, {"atom": "In28", "bonds_angstrom": {"O131": 1.987, "O136": 2.126, "O196": 2.127, "O207": 2.16, "O212": 2.291}, "iao_charge": 1.3, "iao_charge_in_the_clean_stack": 1.3}, {"atom": "O223", "bonds_angstrom": {"Si147": 1.623, "Zn41": 1.904}, "bond_angles_degrees": [105.0], "iao_charge": -1.06, "iao_charge_in_the_clean_stack": -1.01}, {"atom": "Zn56", "bonds_angstrom": {"O67": 1.941, "O63": 1.99, "N246": 2.005, "O130": 2.014}, "bond_angles_degrees": [85.6, 90.3, 99.9, 109.2, 125.3, 135.7], "iao_charge": 1.53, "iao_charge_in_the_clean_stack": 1.55}, {"atom": "O194", "bonds_angstrom": {"Si149": 1.575, "Ga1": 1.879}, "bond_angles_degrees": [166.6], "iao_charge": -0.91}], "new_bonds_angstrom": {"In28–O212": 2.29, "Zn56–N246": 2.01, "O107–H247": 0.98, "Si149–N246": 1.75, "Si174–N246": 1.76}, "broken_bonds_angstrom": {"In28–O223": 2.86, "Zn56–O194": 2.54}, "largest_move_of_a_host_atom_angstrom": {"within 5 Å": 0.41, "beyond": 0.55}, "hirshfeld_spins": {"N246": 0.74}, "hyperfine_couplings_MHz": [{"atom": "N246", "isotope": "N-14", "isotropic": 31.2, "principal_values": [-8.9, -7.9, 110.2]}, {"atom": "Si149", "isotope": "Si-29", "isotropic": 31.6, "principal_values": [29.2, 32.3, 33.4]}, {"atom": "Si174", "isotope": "Si-29", "isotropic": 31.0, "principal_values": [29.6, 31.2, 32.3]}, {"atom": "Zn56", "isotope": "Zn-67", "isotropic": -24.8, "principal_values": [-28.5, -24.2, -21.6]}], "localised_orbitals": [{"eV": 1.55, "spin": "down", "filling": 0.0, "share_on_the_near_atoms": 0.95, "largest_shares": {"N246": 0.72}}], "included_correction_for_periodic_images_eV": 0.13}, {"charge": "0", "net_spin_moment_mu_B": 0, "atoms": [{"atom": "N246", "bonds_angstrom": {"H247": 1.017, "Si174": 1.74, "Si149": 1.761, "Zn56": 2.148}, "bond_angles_degrees": [90.2, 102.2, 107.6, 110.0, 113.3, 128.0], "iao_charge": -1.12}, {"atom": "H247", "bonds_angstrom": {"N246": 1.017}, "iao_charge": 0.34}], "new_bonds_angstrom": {"Zn56–N246": 2.15, "Si149–N246": 1.76, "Si174–N246": 1.74, "N246–H247": 1.02}, "largest_move_of_a_host_atom_angstrom": {"within 5 Å": 0.14, "beyond": 0.07}, "included_correction_for_periodic_images_eV": 0.0, "near_atoms_angstrom": {"H247": [0.23, 0.35, 0.3], "N246": [-0.23, -0.35, -0.3], "Si174": [0.84, -1.69, -0.57], "Si149": [-1.98, -0.37, -0.12], "Zn56": [-0.43, 0.71, -2.16], "O116": [2.13, -1.5, 0.38], "O200": [-2.34, 0.28, 1.31], "O194": [-2.42, 0.61, -1.33], "O63": [1.5, 1.27, -2.1], "O243": [1.32, -1.66, -2.11], "O244": [0.14, -3.11, -0.24], "O107": [-2.52, -1.84, -0.23], "O177": [1.36, 2.87, -0.07], "O97": [2.6, -0.17, 2.53], "Si161": [2.64, -1.67, 1.89], "Si165": [1.89, 2.76, -1.63], "O179": [-1.07, 3.63, 0.75], "Si175": [0.54, 3.87, 0.89], "O123": [-1.35, -2.5, -3.17]}}], "hydrogen's_vibrations_in_r²SCAN": {"charge": "0", "stretches_with_only_that_bond's_atoms_moving_per_cm": [{"bond": "N246–H247", "length_angstrom": 1.019, "with_H": {"harmonic": 3469, "anharmonic_fundamental": 3327}, "with_D": {"harmonic": 2535, "anharmonic_fundamental": 2458}}]}, "higher_forms_with_the_passivant": {"charge +2": {"HSE06": [{"eV_higher": 0.71, "net_spin_moment_mu_B": 0, "new_bonds_angstrom": {"In28–O212": 2.35, "Zn56–N246": 2.01, "O107–H247": 0.98, "Si149–N246": 1.71, "Si174–N246": 1.72}, "broken_bonds_angstrom": {"In28–O223": 2.79}}]}, "charge +1": {"HSE06": [{"eV_higher": 0.72, "net_spin_moment_mu_B": 1, "new_bonds_angstrom": {"Zn56–N246": 2.01, "O63–H247": 0.97, "Si149–N246": 1.76, "Si174–N246": 1.74}}], "r²SCAN": [{"eV_higher": 0.76, "net_spin_moment_mu_B": 1, "new_bonds_angstrom": {"Zn56–N246": 1.98, "O63–H247": 0.97, "Si149–N246": 1.76, "Si174–N246": 1.74}, "broken_bonds_angstrom": {"Zn56–O63": 2.31}}, {"eV_higher": 1.11, "net_spin_moment_mu_B": 1, "new_bonds_angstrom": {"Zn56–N246": 1.99, "Si149–N246": 1.75, "Si174–N246": 1.73, "O177–H247": 0.97}, "broken_bonds_angstrom": {"Zn56–O194": 2.37}}, {"eV_higher": 1.27, "net_spin_moment_mu_B": 1, "new_bonds_angstrom": {"In28–O212": 2.28, "Zn52–O188": 2.23, "Zn53–O196": 2.27, "Zn56–N246": 1.93, "Si149–N246": 1.76, "Si174–O207": 1.75, "N246–H247": 1.02}, "broken_bonds_angstrom": {"In28–O207": 2.57, "In28–O223": 2.74}}, {"eV_higher": 1.33, "net_spin_moment_mu_B": 1, "new_bonds_angstrom": {"In28–O212": 2.3, "Zn56–N246": 1.99, "O116–H247": 0.98, "Si149–N246": 1.74, "Si174–N246": 1.7}, "broken_bonds_angstrom": {"In28–O223": 2.83, "Zn56–O194": 2.5}}]}, "charge 0": {"HSE06": [{"eV_higher": 0.52, "net_spin_moment_mu_B": 0, "new_bonds_angstrom": {"In28–O212": 2.3, "Zn56–N246": 1.91, "O107–H247": 0.97, "Si149–N246": 1.66, "Si174–N246": 1.67}, "broken_bonds_angstrom": {"In28–O223": 2.77, "Zn56–O194": 2.66}}], "r²SCAN": [{"eV_higher": 0.49, "net_spin_moment_mu_B": 0, "new_bonds_angstrom": {"In28–O212": 2.33, "Zn56–N246": 1.91, "O107–H247": 0.97, "Si149–N246": 1.66, "Si174–N246": 1.68}, "broken_bonds_angstrom": {"In28–O223": 2.67, "Zn56–O194": 2.67}}, {"eV_higher": 1.49, "net_spin_moment_mu_B": 0, "new_bonds_angstrom": {"Zn56–N246": 1.96, "O63–H247": 1.0, "Si149–N246": 1.72, "Si174–N246": 1.68}, "broken_bonds_angstrom": {"Zn56–O63": 2.43}}, {"eV_higher": 1.94, "net_spin_moment_mu_B": 0, "new_bonds_angstrom": {"In28–O212": 2.34, "Zn56–N246": 1.92, "O116–H247": 0.98, "Si149–N246": 1.7, "Si174–N246": 1.64}, "broken_bonds_angstrom": {"In28–O223": 2.68, "Zn56–O194": 2.53}}, {"eV_higher": 2.02, "net_spin_moment_mu_B": 0, "new_bonds_angstrom": {"Zn56–N246": 1.95, "Si149–N246": 1.7, "Si174–N246": 1.68, "O177–H247": 0.99}}]}}, "charges_tried_and_not_held_with_the_passivant": {"HSE06": {"+6": "a hole lay in the stack's own filled states, wholly or in part", "+4": "the charge or a change of bonds went elsewhere in the stack"}, "r²SCAN": {"+6": "a hole lay in the stack's own filled states, wholly or in part", "+4": "a hole lay in the stack's own filled states, wholly or in part", "+3": "a hole lay in the stack's own filled states, wholly or in part"}}, "run_times": ["r²SCAN relaxation in our DFT code, 56 runs (244 to 246 atoms): 102 to 2,425 s each on 16 vCPUs (AMD EPYC, AMD EPYC 9755, Intel Xeon, Intel Xeon Platinum 8488C).", "search of the defect's forms with the learned potential PET-MAD, 4 runs (244 to 246 atoms): 280 to 447 s each on 16 vCPUs (AMD EPYC, Intel Xeon).", "r²SCAN single point with a search for lower states in our DFT code, 10 runs (244 to 246 atoms): 126 to 1,047 s each on 16 vCPUs (AMD EPYC, Intel Xeon).", "r²SCAN rough single points on the proposed forms in our DFT code, 12 runs (244 to 246 atoms): 101 to 288 s each on 16 vCPUs (AMD EPYC, AMD EPYC 9755, Intel Xeon, Intel Xeon 6975P-C, Intel Xeon Platinum 8375C).", "relaxations with a learned potential, and not DFT, 12 runs (244 to 246 atoms): 4 to 16 s each on one shared H100.", "HSE06 relaxation in our DFT code, 3 runs (244 to 245 atoms): 20 to 29 s each on one H200.", "HSE06 single point with a search for lower states in our DFT code, 4 runs (244 to 245 atoms): 37 to 43 s each on one H200.", "HSE06 relaxation in our DFT code, 7 runs (244 to 246 atoms): 19 to 87 s each on one H100.", "HSE06 relaxation in our DFT code, 3 runs (246 atoms): 555 to 1,527 s each on 16 vCPUs (AMD EPYC, Intel Xeon).", "HSE06 single point with a search for lower states in our DFT code, 4 runs (246 atoms): 725 to 1,315 s each on 32 vCPUs (AMD EPYC, Intel Xeon).", "r²SCAN relaxation in our DFT code, 8 runs (246 atoms): 12 to 33 s each on one H100.", "HISS single point with a search for lower states in our DFT code, 3 runs (244 to 245 atoms): 61 to 63 s each on one H200.", "HISS single point with a search for lower states in our DFT code (244 atoms): 62 s on one H100.", "TASK single point with a search for lower states in our DFT code, 7 runs (244 to 246 atoms): 119 to 566 s each on 16 vCPUs (AMD EPYC, Intel Xeon, Intel Xeon 6975P-C).", "HISS single point with a search for lower states in our DFT code, 3 runs (246 atoms): 828 to 1,002 s each on 32 vCPUs (AMD EPYC, Intel Xeon).", "r²SCAN displacements of hydrogen in our DFT code (246 atoms): 199 s on 16 vCPUs (AMD EPYC)."]}